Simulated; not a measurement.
{"formula": "Sr2Co2As2N", "space_group": "C2/m", "property": "electric field gradients and quadrupole couplings", "method": {"name": "r²SCAN", "program": "dft", "known_error": "In our tests on 74 crystals, none a known magnet or with a U, 83 quadrupole couplings lay typically 10% from the measured ones, but small ones can be far off, and in four salts with nearly degenerate d orbitals Fe's Mössbauer splittings were mostly 1.6 to 3 times too large."}, "notes": ["The gradients are for atoms at rest. Vzz is the tensor's principal value of largest size. A coupling is the size of eQVzz/h, for the isotope's tabulated quadrupole moment Q (Stone, IAEA, INDC(NDS)-0833, 2021).", "The gradients are those of the magnetic state, whose order, uneven filling of the orbitals or slight distortion can give a site a gradient or an asymmetry that the structure's symmetry forbids. Where it makes a site's atoms differ, the largest is given. An NQR line leaves out the hyperfine field of that order, which would split it.", "The remaining notes are on the crystal's structure and ground state.", "r²SCAN can give a metal moments that are too large, or that the real one lacks, and can choose the wrong order."], "caution": "Some of these results are doubtful; see the notes after them.", "values": {"sites": {"Sr": {"Vzz_1e21_V_per_m2": -1.9, "asymmetry": 0.07, "isotope": "87Sr", "quadrupole_coupling_size_MHz": 14.0, "highest_NQR_line_MHz": 2.34}, "Co": {"Vzz_1e21_V_per_m2": 5.09, "asymmetry": 0.83, "isotope": "59Co", "quadrupole_coupling_size_MHz": 51.7, "highest_NQR_line_MHz": 10.3}, "As": {"Vzz_1e21_V_per_m2": 4.42, "asymmetry": 0.55, "Vzz_axis": "at 88° to its shortest bond (to Co)", "isotope": "75As", "quadrupole_coupling_size_MHz": 33.3, "highest_NQR_line_MHz": 17.5}, "N": {"Vzz_1e21_V_per_m2": -1.36, "asymmetry": 0.28, "isotope": "14N", "quadrupole_coupling_size_MHz": 0.671, "highest_NQR_line_MHz": 0.55}}}, "structure": {"cell": {"a": 11.323, "b": 3.959, "c": 7.137, "beta": 124.13}, "sites": [["Sr", "4i", 0.4455, 0, 0.6996], ["Co", "4i", 0.1767, 0, 0.0673], ["As", "4i", 0.1886, 0, 0.7411], ["N", "2a", 0, 0, 0]], "relaxed_in": "r²SCAN", "starting_structure": "a calculated one from the Alexandria database"}, "ground_state": {"method": "r²SCAN", "program": "dft", "energy_above_hull_meV_per_atom": 0, "magnetic_order": "antiferromagnetic"}, "notes_on_the_results": {"notes": ["By Löwdin's projections, As's p orbital along the axis of Vzz holds 1.26 electrons, and the two across it 1.32 each on average. These counts move charge from anions to cations, so they compare only between sites with like neighbours, and to about 0.03 electron. In our tests an imbalance of under 0.2 electron followed the gradient poorly.", "At Sr, Co and N, a coarser mesh of k-points may change the gradient by up to a quarter, or by 0.04 × 10²¹ V/m² where it is small.", "Where the asymmetry is near 1, Vzz's sign and axis say little.", "The remaining notes are on the crystal's structure and ground state.", "In its magnetic order, a distortion strains the crystal by up to 1.2% and shifts atoms by up to 0.08 Å, which is averaged out in the structure that is given."]}, "run_times": {"this_property": ["r²SCAN single point with electric field gradients, 2 runs (14 atoms, spin-polarised): 1.8 min (784 k-points) and 2.4 min (336 k-points) on 16 vCPUs (AMD EPYC).", "r²SCAN single point (14 atoms, 432 k-points, spin-polarised): 2.1 min on 16 vCPUs (AMD EPYC).", "Together these used 1.7 vCPU-hours."]}}